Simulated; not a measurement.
{"formula": "Sc6Fe2Ir", "space_group": "Immm", "property": "Bader charges", "method": {"name": "r²SCAN, with Bader's analysis of the density", "program": "our DFT code", "known_error": "In our tests on over 100 crystals, our DFT code's and VASP's mean charges of an element differed by 0.01 e in the median, and by about 0.3 e at most, in perchlorates, where our DFT code's match a calculation with all the electrons."}, "notes": ["Sites are numbered by element in the order of the structure's list, and are given only where an element's atoms differ by 0.05 e or more.", "A Bader charge is not an oxidation state: in a salt it's usually smaller, and in an alloy it also counts how the atoms share the space.", "Our own script averages the atoms' charges, and gives any maximum of the density on a bond between two like atoms of a non-metal or metalloid to those atoms.", "Electrons between the atoms, as in an electride, count as an atom's unless the density has a maximum there.", "The values leave out spin–orbit coupling.", "The remaining notes are on the crystal's structure and ground state.", "r²SCAN puts the magnetic metals Cr, Fe and Co too low in energy beside many of their compounds, so one that has been made can seem unstable, most of all where that element is among its competing phases.", "r²SCAN can give a metal moments that are too large, or that the real one lacks, and can choose the wrong order."], "caution": "The crystal's structure or ground state is in some doubt; see the notes after the results.", "values": {"mean_charges_e": {"Sc": 1.18, "Fe": -1.88, "Ir": -3.3}, "charges_of_unlike_sites_e": {"Sc1": 1.2, "Sc2": 1.24, "Sc3": 1.09, "Fe1": -1.68, "Fe2": -2.09}, "mean_basin_volumes_Å3": {"Sc": 14.2, "Fe": 25.3, "Ir": 38.2}}, "structure": {"cell": {"a": 8.716, "b": 8.734, "c": 9.147}, "sites": [["Sc", "8l", 0, 0.1752, 0.2089], ["Sc", "8m", 0.324, 0, 0.2594], ["Sc", "8n", 0.3089, 0.2631, 0], ["Fe", "4e", 0.1321, 0, 0], ["Fe", "4g", 0, 0.3788, 0], ["Ir", "2b", 0, 0.5, 0.5], ["Ir", "2c", 0.5, 0.5, 0]], "relaxed_in": "r²SCAN", "starting_structure": "a calculated one from the Alexandria database"}, "ground_state": {"method": "r²SCAN", "program": "our DFT code", "energy_above_hull_meV_per_atom": 99, "magnetic_order": "antiferromagnetic"}, "notes_on_the_results": {"notes": ["The remaining notes are on the crystal's structure and ground state.", "In its magnetic order, a distortion strains the crystal by up to 0.6% and shifts atoms by up to 0.03 Å, which is averaged out in the structure that is given."]}, "run_times": {"this_property": ["Our DFT code, r²SCAN single point with Bader charges (36 atoms, 128 k-points, spin-polarised): 4.7 min on 16 vCPUs (Intel Xeon)."]}}